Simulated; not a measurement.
{"formula": "W2C", "space_group": "P-31m", "property": "dilute substitutional solute", "of": {"solute": "Ta", "on_the_site_of": "W"}, "method": {"name": "r²SCAN supercell, relaxed in a fixed cell and corrected for its strain", "program": "dft", "known_error": "In pure non-magnetic metals, plain r²SCAN missed 22 measured heats of solution by 0.13 eV on average and up to 0.5, 32 changes of volume by 0.6 Å³ and up to 3.8, with transition metals' the worst, and 18 bindings with a vacancy by 0.07 eV and up to 0.2, and all three heats at saturation were 0.3 to 0.7 eV too high; no compound was checked."}, "notes": ["One atom of Ta took the place of one of W in a supercell of 72 atoms that repeats every 9.5 Å, and the atoms were relaxed in the fixed cell.", "The values leave out spin–orbit coupling."], "caution": "The crystal's structure or ground state is in some doubt; see the notes after the results.", "values": {"replaces": "W", "heat_of_solution_from_its_element_eV": -1.17, "chemical_potential_of_the_replaced_atom_for_that_heat_from_its_element_eV": 0.0, "heat_of_solution_at_saturation_eV": -0.15, "change_of_volume_Å3_per_solute_atom": 1.7}, "structure": {"cell": {"a": 5.226, "c": 4.744}, "sites": [["W", "6k", 0.3321, 0, 0.2476], ["C", "1a", 0, 0, 0], ["C", "2d", "1/3", "2/3", 0.5]], "relaxed_in": "r²SCAN", "starting_structure": "a calculated one from the Open Quantum Materials Database"}, "ground_state": {"method": "r²SCAN", "program": "dft", "energy_above_hull_meV_per_atom": 127, "magnetic_order": "none"}, "notes_on_the_results": {"notes": ["Its heat of solution on W is −1.17 eV, counted from bcc Ta (space group Im-3m), so dissolving it gives off heat. By these energies the host lies above a mixture of other phases, and so can't grow in equilibrium. The conditions that those would set stand in for its growth, with a chemical potential, counted from the element at 0 K, of 0.00 eV for W. At saturation the heat on W is −0.15 eV, with chemical potentials, counted from the elements at 0 K, of −1.02 eV for Ta and 0.00 eV for W, in equilibrium with solid WC from the Materials Project and solid TaC from the Materials Project. With little or no cost even then, it may dissolve far beyond the dilute limit, or form a compound that isn't listed. The other elements' sites weren't calculated, and may be cheaper. The host lies 127 meV per atom above its competing phases of other formulas, and is taken as level with them for the chemical potentials, which is a convention: setting them by the host and some of those phases could move a heat by many times that much.", "Relaxing moves the nearest atoms: 3 C by 0.03 Å outwards. The Ta ends 0.03 Å off the site, and as nearest neighbours has 3 C at 2.14 Å. By the cell's stress and the host's bulk modulus, each atom of Ta would swell the crystal by 1.7 Å³, or 14% of a mean atom's volume. The Ta has next to no moment.", "No site between the atoms was calculated. The cell was relaxed again after the Ta had been pushed 0.3 Å off its place, so that no symmetry could hold it. That gained no more than 0.02 eV. A lower form may still have been missed. Zero-point motion and the entropy of vibrations are left out.", "The remaining notes are on the crystal's structure and ground state.", "Another structure of this formula, one from the Materials Project in space group Pbcn, lies 16 meV per atom below the crystal."]}, "run_times": {"this_property": ["Choice of a supercell: 2 s on 16 vCPUs (AMD EPYC).", "r²SCAN single point (9 atoms, 1,536 k-points): 30 s on 4 vCPUs (AMD EPYC).", "r²SCAN single point (9 atoms, 1,536 k-points): 3 s on one H100 GPU.", "r²SCAN single point, 3 runs: from 7 s (9 atoms, 1,536 k-points) to 6.3 min (72 atoms, 192 k-points) on 16 vCPUs (AMD EPYC), summing to 8.4 min.", "r²SCAN relaxation in a fixed cell, 3 runs (72 atoms, 3×3×3 k-mesh): from 63 s (5 steps) to 3.2 min (6 steps) on 16 vCPUs (AMD EPYC), summing to 5.5 min.", "Together these used 3.7 vCPU-hours and 3 s of an H100.", "Its runs, timed or not, include those on the perfect crystal, but not any shared ones behind its elements' energies and its competing phases."]}}